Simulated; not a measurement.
{"material": "amorphous SiO₂/largely crystalline HfO₂ with an oxide layer of 75% Sr and 25% V", "family": "dipole layers between amorphous silica and largely crystalline hafnia", "design": {"dopant": "V", "codopant": "Sr", "share": 75}, "added_cations_1e14_per_cm2": {"Sr": 5.44, "V": 1.81}, "method": "Learned potentials made this structure. NEP89 quenched the two films, and PET-MAD relaxed them, and then, with every mass set to 25 u, melted the middle of the stack at 5000 K, held it at 3200 K for 4.5 ps, cooled it to 1400 K in 9 ps and then to 100 K, and relaxed it. r²SCAN at 500 eV (PAW, Γ point, dipole correction) then relaxed it for up to 12 steps, towards 0.12 eV/Å. Atoms tagged 0 stayed where the potentials put them, and those tagged 2 moved as one body. The undoped stacks' and crystalline oxides' values were calculated beforehand in the DFT code, with the same PAW files. A threshold shift is the vacuum step of a blank, which is the same stack with a layer of HfO₂, less this stack's.", "check_against_measurements": "This method missed its check: for six elements, differences between mean shifts were 0.32 V off, where 0.25 was allowed and predicting no change gives 0.44. That supports a large change's direction, and not its size. The other quantities are unchecked. Measured with Sr alone, in other stacks: the most negative of five caps of unknown dose (Kirsch et al., Applied Physics Letters, 2008), whose shifts were 0.25 to 0.6 V in size (Sivasubramani et al., VLSI Symposium 2007). No measured shift was compared for V.", "limits": "There is no silicon channel, gate metal or fixed charge, and the layer was put at the interface by hand. The potentials have no explicit long-range electrostatics. PET-MAD's energies favour large dipoles more than r²SCAN's do, so it probably exaggerates differences between layers. The slab's free faces can set its gap. The melt's height is fixed by an assumed volume for each oxide, which the added thickness mostly repeats.", "note": "This is one small glass. Its step scatters from glass to glass by 0.6 to 1.2 V, depending on the layer, so only the mean of many is a prediction. A state's shares are as the DFT code divides it among the atoms, and another division would give other shares.", "zero_of_the_shifts": "The blank only adds HfO₂ to HfO₂, which should shift nothing, yet its vacuum step lies 0.26 ± 0.05 V from that of the stack with no layer, for an unknown cause. So the zero of these shifts is unsure by about that much, and those from the blank were mostly more negative than the measured ones.", "threshold_shift_of_all_cells_V": {"mean": -0.966, "standard_error": 0.083, "cells": 128, "mean_from_the_stack_with_no_layer": -0.702}, "r2SCAN": {"vacuum_step_hafnia_less_silica_eV": -0.347, "slab_gap_eV": 2.114, "highest_filled_state_shares": {"O": 0.95, "Si": 0.01, "Hf": 0.03, "Sr": 0.01, "V": 0.0}, "lowest_empty_state_shares": {"O": 0.26, "Si": 0.0, "Hf": 0.03, "Sr": 0.0, "V": 0.72}, "threshold_shift_V": -0.619, "largest_force_left_eV_per_angstrom": 0.432, "dopants": {"Sr": {"effective_coordination_number": 4.47, "oxygen_bond_angstrom": 2.478, "share_of_its_oxygens_on_Si": 0.61, "share_of_its_oxygens_on_Hf": 0.43}, "V": {"effective_coordination_number": 3.98, "oxygen_bond_angstrom": 1.725, "share_of_its_oxygens_on_Si": 0.22, "share_of_its_oxygens_on_Hf": 0.56}}, "Si_O_Si_bridges": 41, "oxygens_on_one_Si": 14, "O_O_bonds": 0}, "HSE06_on_that_structure": {"vacuum_step_hafnia_less_silica_eV": -0.435, "slab_gap_eV": 3.32}, "structure_from_the_learned_potentials": {"cell_angstrom": [10.5, 10.5, 29.0], "elements": "O Si Si Si O O O Si O O O O O O O Si O O Si Si O O Si O O Si O O Si O Si O Si O Si O O O Si O O O O O Si Si O O O Si O O O O Si O O Si O O O O O Si O Si O Si Si Si O O O O Hf O O O Hf Hf O Hf O Hf Hf O O Hf O O O O Hf O O O O Hf Hf O O O Hf O O Hf O O O O Hf O Hf Hf O O Hf Hf Hf O O O O O O O O O Hf O O Hf Hf Hf Hf O O O O Hf O O O O Sr O O Sr Sr O V Sr Sr Sr O O O V O O O O O", "tags": "0001010110010101001110110111000101111000000100001001010101111010110001011212121111122222121211121222222211212221121212112122121111212212112221111111111111111111111", "positions_angstrom": [[7.743, 0.365, 5.477], [9.655, 6.299, 8.096], [7.18, 1.645, 6.352], [8.672, 6.9, 11.028], [1.966, 5.513, 5.679], [2.942, 3.904, 9.73], [10.245, 7.582, 7.311], [2.198, 9.219, 10.258], [1.434, 0.044, 10.824], [6.762, 8.245, 5.283], [7.498, 1.3, 7.93], [9.612, 0.069, 9.78], [8.402, 5.485, 7.445], [5.738, 10.142, 12.666], [0.429, 5.288, 8.018], [1.254, 2.124, 15.655], [3.124, 0.401, 6.704], [3.268, 7.054, 7.442], [10.303, 6.286, 16.53], [3.231, 4.475, 11.234], [7.144, 6.407, 11.3], [9.973, 4.476, 5.726], [5.908, 5.575, 10.489], [4.722, 5.068, 11.537], [5.882, 6.712, 7.27], [1.042, 6.816, 11.824], [8.812, 8.467, 11.415], [7.162, 10.062, 10.034], [1.796, 0.036, 7.574], [5.55, 1.588, 6.153], [4.544, 6.226, 8.028], [1.327, 7.884, 10.624], [3.195, 3.532, 8.12], [9.064, 6.76, 9.482], [3.225, 2.065, 13.368], [3.523, 0.914, 12.301], [1.75, 1.946, 14.043], [1.057, 1.199, 8.468], [6.973, 10.341, 8.479], [4.412, 6.795, 5.143], [4.245, 4.676, 7.646], [9.366, 8.758, 5.292], [4.045, 2.17, 8.229], [1.98, 5.49, 11.55], [7.913, 9.271, 5.872], [8.308, 4.665, 6.048], [7.144, 5.593, 5.244], [2.264, 9.379, 8.619], [6.618, 4.455, 9.658], [2.872, 6.86, 5.864], [5.365, 10.351, 8.121], [4.909, 6.538, 9.568], [7.734, 9.245, 7.521], [3.619, 9.154, 11.078], [6.051, 6.814, 5.658], [3.046, 3.439, 12.5], [7.751, 3.126, 6.022], [8.586, 9.945, 10.85], [10.213, 2.385, 15.382], [3.655, 9.21, 13.84], [1.23, 7.288, 13.308], [1.903, 3.441, 7.108], [9.954, 6.165, 11.763], [0.908, 4.65, 6.585], [10.492, 2.417, 10.651], [4.099, 9.902, 12.459], [0.64, 10.018, 6.602], [0.274, 8.526, 6.111], [4.538, 0.976, 7.271], [0.451, 1.061, 9.998], [1.712, 7.989, 5.474], [8.486, 0.422, 12.131], [7.172, 1.661, 14.144], [2.084, 5.799, 22.035], [9.919, 2.2, 19.75], [10.057, 2.304, 21.829], [8.579, 7.447, 19.693], [2.085, 9.3, 22.038], [4.462, 2.26, 19.796], [4.523, 5.941, 19.694], [6.422, 7.653, 15.973], [9.704, 5.803, 19.743], [3.419, 2.222, 17.962], [3.55, 9.298, 23.436], [6.215, 0.555, 22.334], [7.33, 2.306, 22.036], [4.802, 5.804, 21.852], [6.215, 7.553, 22.334], [6.318, 1.045, 16.598], [4.845, 0.552, 23.808], [5.863, 9.347, 18.173], [7.661, 4.055, 23.852], [9.622, 9.249, 19.645], [6.029, 4.25, 20.212], [0.697, 4.074, 20.105], [7.327, 9.305, 22.039], [3.397, 0.505, 19.848], [3.55, 2.298, 23.436], [8.807, 2.304, 23.416], [10.1, 7.554, 23.783], [7.659, 0.556, 23.851], [10.056, 5.803, 21.829], [3.549, 5.798, 23.434], [4.802, 9.304, 21.853], [1.147, 7.261, 16.415], [1.921, 0.443, 18.391], [2.402, 7.548, 23.852], [8.322, 9.487, 18.041], [2.402, 4.049, 23.852], [4.846, 7.55, 23.809], [0.971, 0.549, 22.317], [7.874, 5.12, 18.175], [1.892, 7.625, 18.387], [0.97, 4.048, 22.314], [0.709, 0.569, 20.177], [2.402, 0.548, 23.857], [4.884, 2.413, 16.454], [8.807, 5.802, 23.416], [1.958, 3.989, 18.306], [3.443, 4.03, 19.788], [10.101, 4.05, 23.785], [0.611, 9.329, 18.302], [10.098, 0.553, 23.784], [4.846, 4.052, 23.81], [9.04, 7.149, 16.997], [4.803, 2.305, 21.853], [5.922, 0.562, 20.164], [0.775, 2.242, 18.267], [4.573, 9.207, 19.7], [5.831, 7.601, 20.278], [2.085, 2.297, 22.038], [7.196, 7.627, 17.767], [0.97, 7.55, 22.314], [8.806, 9.303, 23.416], [7.104, 0.538, 18.467], [7.329, 5.804, 22.037], [1.728, 0.701, 16.32], [8.639, 3.952, 20.262], [7.66, 7.553, 23.851], [6.215, 4.054, 22.335], [10.056, 9.303, 21.829], [4.275, 1.952, 14.589], [0.626, 7.366, 20.045], [3.122, 9.196, 17.982], [0.602, 4.249, 13.55], [5.601, 6.31, 18.112], [2.037, 3.494, 16.204], [8.221, 3.426, 15.849], [8.194, 2.854, 9.931], [2.955, 5.822, 18.033], [7.371, 3.818, 19.061], [5.698, 9.711, 15.208], [4.595, 6.095, 15.993], [1.411, 9.113, 14.775], [0.268, 5.443, 17.972], [8.666, 0.561, 19.939], [8.365, 2.44, 18.273], [6.894, 1.06, 12.648], [5.95, 2.591, 18.477], [3.309, 7.567, 19.924], [6.502, 2.262, 11.623], [9.961, 5.265, 15.36], [5.719, 4.051, 16.029]]}, "structure_after_r2SCAN": {"cell_angstrom": [10.5, 10.5, 29.0], "elements": "O Si Si Si O O O Si O O O O O O O Si O O Si Si O O Si O O Si O O Si O Si O Si O Si O O O Si O O O O O Si Si O O O Si O O O O Si O O Si O O O O O Si O Si O Si Si Si O O O O Hf O O O Hf Hf O Hf O Hf Hf O O Hf O O O O Hf O O O O Hf Hf O O O Hf O O Hf O O O O Hf O Hf Hf O O Hf Hf Hf O O O O O O O O O Hf O O Hf Hf Hf Hf O O O O Hf O O O O Sr O O Sr Sr O V Sr Sr Sr O O O V O O O O O", "tags": "0001010110010101001110110111000101111000000100001001010101111010110001011212121111122222121211121222222211212221121212112122121111212212112221111111111111111111111", "positions_angstrom": [[7.743, 0.365, 5.477], [9.655, 6.299, 8.096], [7.18, 1.645, 6.352], [8.62, 6.908, 11.014], [1.966, 5.513, 5.679], [2.887, 3.901, 9.698], [10.245, 7.582, 7.311], [2.08, 9.202, 10.238], [1.275, -0.0, 10.791], [6.762, 8.245, 5.283], [7.498, 1.3, 7.93], [9.489, 0.145, 9.772], [8.402, 5.485, 7.445], [5.514, 10.216, 12.544], [0.429, 5.288, 8.018], [0.63, 2.241, 15.348], [3.124, 0.401, 6.704], [3.268, 7.054, 7.442], [9.556, 6.418, 16.446], [3.156, 4.481, 11.199], [7.095, 6.408, 11.299], [9.973, 4.476, 5.726], [5.845, 5.603, 10.472], [4.665, 5.051, 11.494], [5.882, 6.712, 7.27], [0.992, 6.817, 11.774], [8.788, 8.471, 11.392], [7.1, 9.982, 10.024], [1.796, 0.036, 7.574], [5.55, 1.588, 6.153], [4.544, 6.226, 8.028], [1.182, 7.878, 10.557], [3.195, 3.532, 8.12], [9.039, 6.742, 9.475], [2.815, 2.071, 13.27], [3.204, 0.889, 12.262], [1.279, 2.057, 13.8], [1.057, 1.199, 8.468], [6.973, 10.341, 8.479], [4.412, 6.795, 5.143], [4.245, 4.676, 7.646], [9.366, 8.758, 5.292], [4.045, 2.17, 8.229], [1.952, 5.545, 11.462], [7.913, 9.271, 5.872], [8.308, 4.665, 6.048], [7.144, 5.593, 5.244], [2.264, 9.379, 8.619], [6.552, 4.537, 9.579], [2.872, 6.86, 5.864], [5.365, 10.351, 8.121], [4.858, 6.587, 9.567], [7.734, 9.245, 7.521], [3.46, 9.112, 11.098], [6.051, 6.814, 5.658], [2.93, 3.45, 12.43], [7.751, 3.126, 6.022], [8.512, 9.957, 10.857], [9.631, 2.624, 14.993], [3.496, 9.24, 13.85], [1.182, 7.272, 13.269], [1.903, 3.441, 7.108], [9.894, 6.167, 11.755], [0.908, 4.65, 6.585], [10.452, 2.466, 10.562], [3.886, 9.927, 12.452], [0.64, 10.018, 6.602], [0.274, 8.526, 6.111], [4.538, 0.976, 7.271], [0.374, 1.081, 9.964], [1.712, 7.989, 5.474], [8.332, 0.356, 12.187], [6.774, 1.868, 13.855], [1.286, 5.953, 21.815], [9.181, 2.389, 19.537], [9.259, 2.458, 21.609], [7.764, 7.638, 19.739], [1.287, 9.453, 21.818], [3.675, 2.373, 19.598], [3.677, 6.065, 19.487], [6.003, 7.705, 15.968], [8.92, 6.0, 19.452], [2.707, 2.328, 17.725], [2.752, 9.452, 23.216], [5.417, 0.709, 22.114], [6.532, 2.46, 21.816], [4.004, 5.958, 21.632], [5.417, 7.707, 22.114], [5.858, 1.263, 16.405], [4.047, 0.706, 23.588], [5.108, 9.529, 17.947], [6.863, 4.209, 23.632], [8.884, 9.395, 19.458], [5.242, 4.422, 19.987], [-0.072, 4.199, 19.892], [6.529, 9.459, 21.819], [2.597, 0.634, 19.641], [2.752, 2.452, 23.216], [8.009, 2.457, 23.196], [9.301, 7.708, 23.563], [6.861, 0.71, 23.631], [9.258, 5.956, 21.609], [2.751, 5.952, 23.214], [4.004, 9.458, 21.633], [0.394, 7.366, 16.241], [1.152, 0.601, 18.164], [1.604, 7.702, 23.632], [7.564, 9.598, 17.897], [1.604, 4.202, 23.632], [4.048, 7.704, 23.589], [0.172, 0.702, 22.097], [7.053, 5.316, 18.034], [1.154, 7.802, 18.184], [0.172, 4.202, 22.094], [-0.069, 0.728, 19.951], [1.604, 0.702, 23.637], [4.312, 2.528, 16.341], [8.009, 5.956, 23.196], [1.21, 4.112, 18.074], [2.666, 4.142, 19.574], [9.303, 4.204, 23.565], [-0.129, 9.492, 18.09], [9.3, 0.707, 23.564], [4.048, 4.206, 23.59], [8.49, 7.222, 17.373], [4.005, 2.459, 21.633], [5.126, 0.685, 19.965], [0.028, 2.376, 18.027], [3.804, 9.376, 19.477], [5.083, 7.77, 19.998], [1.287, 2.451, 21.818], [6.408, 7.737, 17.878], [0.172, 7.703, 22.094], [8.008, 9.457, 23.196], [6.4, 0.695, 18.331], [6.531, 5.958, 21.817], [0.972, 0.826, 16.073], [7.87, 4.144, 20.086], [6.862, 7.707, 23.631], [5.417, 4.208, 22.115], [9.257, 9.457, 21.609], [3.744, 1.882, 14.564], [-0.151, 7.507, 19.789], [2.376, 9.346, 17.712], [0.196, 4.612, 13.728], [4.753, 6.437, 17.919], [1.349, 3.634, 15.94], [7.584, 3.546, 15.644], [8.238, 3.029, 9.75], [2.157, 5.97, 17.87], [6.613, 3.979, 18.905], [5.604, 9.809, 15.106], [4.107, 6.291, 15.702], [1.192, 9.19, 14.737], [-0.464, 5.358, 17.702], [7.914, 0.728, 19.753], [7.641, 2.639, 18.09], [6.708, 1.09, 12.427], [5.22, 2.687, 18.339], [2.532, 7.753, 19.73], [6.482, 2.158, 11.222], [9.051, 5.598, 15.175], [5.083, 4.17, 15.839]]}, "run_times": ["melt and quench of 2 cells with the learned potential PET-MAD, 64 runs (163 atoms): 2,560 to 5,248 s each on 4 vCPUs (AMD EPYC, Intel Xeon).", "r²SCAN relaxation, 128 runs (163 atoms): 107 to 1,574 s each on 16 vCPUs (AMD EPYC, Intel Xeon).", "HSE06 single point, 4 runs (163 atoms): 439 to 1,027 s each on 16 vCPUs (AMD EPYC, Intel Xeon)."]}